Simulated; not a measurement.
{"fragment": "SiHF", "formula": "SiHF", "covered_by": "Si*, 24 in the cell, or 17.6 a nm²", "face": "C54-TiSi₂(111)", "about": "Part of a network of reactions for the thermal atomic layer deposition of TiSi2 on itself. The slab was cut from the crystal at rev-vdW-DF2's lattice (a = 4.805, b = 8.267, c = 8.541 Å), and is 6.9 Å thick, with its lowest 42% of atoms held and Si outermost. In rev-vdW-DF2 it had the lowest surface energy of 26 endings of 9 low-index faces that aren't polar, each in its smallest cell, at chemical potentials midway between those of the film's equilibria with its two neighbouring solids. In rev-vdW-DF2's tests of this slab with Cl, CO and an adatom, a finer k-mesh than the energies' moved an energy of adsorption by up to 0.01 eV (1.1%), a wider cell (where the site was the same) by 0.006 eV (0.5%), and more held layers by 0.04 eV (3.5%), where the percentages are of those energies' mean size. The film is taken to be this form of the crystal, though it may grow in another, or be amorphous.", "method": "Plane-wave PAW DFT in our DFT code. rev-vdW-DF2 made the structures and vibrations, from starts that learned potentials proposed, and r²SCAN+rVV10, optB88-vdW and RPBE are single points on those structures. optB88-vdW is close kin to rev-vdW-DF2, so their agreement shows little. RPBE has no dispersion, so it binds large fragments too weakly, to the slab and to each other. A star marks what is adsorbed. Energies are electronic, with no zero-point energy unless they say so. PET-MAD ran with D3 dispersion. The slab is Ti24Si48, with its lowest 30 atoms held, in a cell of 1.36 nm² by 25 Å, with a dipole correction. Its k-mesh is 2×2 shifted for structures and 3×3 for energies, which are extrapolated from a Gaussian smearing of 0.2 eV. Each energy had a search for lower electronic states. rev-vdW-DF2's also tested for a magnet, and the other methods have spin only where it found one. In a bond or a structure the slab's atoms are marked (s) and the layer's (l), and z is from the slab's highest atom under the layer alone. Atoms count as bonded within 1.22 times the sum of their covalent radii plus 0.1 Å, and hollows of different stacking aren't told apart. Wavenumbers are with the slab held still, so by the reduced mass the stretch of a bond to one of its atoms is too low, by up to about half where that atom is much the lighter. The layer is held still too, so the stretch of a heavy atom's bond to one of its light atoms can be several times too low. The layer serves as the surface. Its atoms stay near their places in the lowest arrangement found in which all touch the slab, and none of the slab's moves by over about 1.8 Å. Each energy is taken against that layer alone. Whatever the equation names is added to the whole layer. Whether such a layer would form, or last at a process's temperature, isn't tested here.", "the_layer_alone_in_rev-vdW-DF2": {"copies_by_their_bonds": {"Si to 1 Si": 9, "Si to 2 Si and 1 Ti": 6, "Si to 4 Si and 2 Ti": 3, "Si to 3 Si and 2 Ti": 2, "Si to 2 Si": 1, "Si to 2 Si and 2 Ti": 1, "Si to 3 Si and 1 Ti": 1, "Si to 1 Si and 1 Ti": 1}, "contacts_of_bonding_length_between_copies": {"Si–Si": 41}, "it_rebuilds_the_face": "It moves atoms of the slab by up to about 1.1 Å."}, "known_errors": ["Against 9 binding energies of H, O and small molecules on Ru, Rh and Ir, derived from measurements, the mean absolute error was 0.33 eV (29% of the mean size) in rev-vdW-DF2, 0.49 (43%) in r²SCAN+rVV10, 0.33 (29%) in optB88-vdW and 0.29 (25%) in RPBE. In rev-vdW-DF2, all of them were too strong. RPBE's error is mostly that of NH₃ and two alkanes, which it binds too weakly or not at all. In rev-vdW-DF2, 7 differences between them of over 0.2 eV (0.61 on average) were 25% off, and 100% had the right sign. So rev-vdW-DF2 missed our pass mark (0.2 eV and 25%, with differences under 50% off and 85% right in sign). Trends between faces are barely tested. No measured case had a halogen, a precursor or a large ligand, or was on Mo or a compound.", "That check is of clean faces. Among spectators only two values were checked, water's binding among O on Ru and CO's barrier to burning among O on Rh (with 0.44 of a layer, against the measured 0.5), and the mean absolute error was 0.18 eV (20% of the mean size) in rev-vdW-DF2, 0.33 (37%) in r²SCAN+rVV10, 0.18 (21%) in optB88-vdW and 0.27 (30%) in RPBE. These are too few for a pass.", "A lower arrangement may exist. A fragment that is no step's reactant has seldom had such a start.", "Of 161 random states and tops on covered faces, a search twice as long from another seed found one lower by over 0.1 eV for 29 (18%), by 1.12 eV at most, and only a higher one for 25. It found one for 1 of the 2 that had none.", "In 14 random cases with no spin in the narrower cells, VASP's r²SCAN+rVV10 gave the saddles' heights over their two ends within 0.008 eV of this program's on average (1.0% of their mean size), and 0.04 eV at worst."], "search": "The learned potential PET-MAD relaxed 40 starts, and then 16 changes to the lowest. Another learned potential relaxed the lowest again, with more starts. DFT relaxed 5 of the proposed structures.", "reaction": "HF(g) + SiH4(g) → SiHF* + 2 H2(g)", "its_energy_eV": {"covered": {"rev-vdW-DF2": -2.09, "r²SCAN+rVV10": -2.12, "optB88-vdW": -2.16, "RPBE": -1.71, "range": "0.45 eV, 22% of their mean size (0.07 eV without RPBE)", "signs": "agree"}, "clean": {"rev-vdW-DF2": -1.58, "r²SCAN+rVV10": -1.63, "optB88-vdW": -1.55, "RPBE": -1.1}}, "rise_from_the_clean_face_eV": {"rev-vdW-DF2": -0.51, "r²SCAN+rVV10": -0.48, "optB88-vdW": -0.6, "RPBE": -0.62, "range": "0.14 eV, 25% of their mean size (0.12 eV without RPBE)", "signs": "agree"}, "in_rev-vdW-DF2": {"bonded": "Si to 2 Si", "bonded_on_the_clean_face": "Si to 2 Si and 1 Ti", "bonds_to_the_slab_Å": {"Si2–Si(l)": [2.36, 2.38]}, "own_bonds_Å": {"F1–Si2": 1.62, "Si2–H3": 1.5}, "bader_charge_e": 0.04, "bader_charges_e": {"F1": -0.86, "Si2": 1.54, "H3": -0.64}, "work_function_eV": {"the_layer_alone": 4.53, "with_it": 4.71}, "wavenumbers_cm-1": "45 127 168 280 308 602 752 806 2121", "structure_Å": "F1 0.00 0.00 4.64; Si2 0.19 1.32 3.71; H3 0.28 2.49 4.65; Si(l) 2.08 1.23 2.30; Si(l) -1.56 1.39 2.11"}, "doubts": ["Some of these results are doubtful; see the notes after them."], "notes_on_the_results": {"doubts": ["SiHF* moves distant atoms of the slab or the layer by up to 0.72 Å, so its energy may include a change of the face itself."]}, "run_times": ["a search for a fragment's layers with the learned potential PET-MAD (102 atoms): 2,171 s on 16 vCPUs (AMD EPYC).", "anneals by molecular dynamics, and relaxations with a learned potential, and not DFT (96 atoms): 147 s on one shared H100.", "relaxations with a learned potential, and not DFT, 2 runs (96 to 99 atoms): 1 to 18 s each on one shared H100.", "rev-vdW-DF2 relaxation of a slab in our DFT code, 10 runs (96 to 99 atoms): 81 to 267 s each on 16 vCPUs (AMD EPYC, Intel Xeon).", "rev-vdW-DF2 single point on a slab in our DFT code, with a search for lower electronic states, 4 runs (96 to 99 atoms): 23 to 548 s each on 16 vCPUs (AMD EPYC, Intel Xeon).", "a search for a fragment's poses with the learned potential PET-MAD (99 atoms): 510 s on 16 vCPUs (Intel Xeon).", "r²SCAN+rVV10 single point on a slab in our DFT code, with a search for lower electronic states, 2 runs (96 to 99 atoms): 120 to 128 s each on 16 vCPUs (AMD EPYC).", "optB88-vdW single point on a slab in our DFT code, with a search for lower electronic states, 2 runs (96 to 99 atoms): 63 to 197 s each on 16 vCPUs (AMD EPYC, Intel Xeon).", "RPBE single point on a slab in our DFT code, with a search for lower electronic states, 2 runs (96 to 99 atoms): 35 to 39 s each on 16 vCPUs (AMD EPYC).", "rev-vdW-DF2 force constants of an adsorbate by finite differences in our DFT code (99 atoms): 603 s on 16 vCPUs (Intel Xeon)."]}